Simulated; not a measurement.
{"formula": "K2Mg2S3", "space_group": "C2/c", "property": "electric field gradients and quadrupole couplings", "method": {"name": "r²SCAN+rVV10", "program": "dft", "known_error": "In our tests on 74 crystals, 83 quadrupole couplings of various elements lay typically 10% from the measured ones, and within 25% four times in five, though small ones can be far off."}, "notes": ["The gradients are for atoms at rest. Vzz is the tensor's principal value of largest size. A coupling is the size of eQVzz/h, for the isotope's tabulated quadrupole moment Q (Stone, IAEA, INDC(NDS)-0833, 2021). A site's number counts its element's sites in the structure's order.", "The remaining notes are on the crystal's structure and ground state.", "The gap in r²SCAN+rVV10 is typically 20 to 30% too narrow, by our tests."], "caution": "Some of these results are doubtful; see the notes after them.", "values": {"sites": {"K1": {"Vzz_1e21_V_per_m2": -2.34, "asymmetry": 0.22, "isotope": "39K", "quadrupole_coupling_size_MHz": 3.42, "highest_NQR_line_MHz": 1.72}, "K2": {"Vzz_1e21_V_per_m2": -1.57, "asymmetry": 0.31, "isotope": "39K", "quadrupole_coupling_size_MHz": 2.29, "highest_NQR_line_MHz": 1.16}, "K3": {"Vzz_1e21_V_per_m2": -2.05, "asymmetry": 0.1, "isotope": "39K", "quadrupole_coupling_size_MHz": 2.99, "highest_NQR_line_MHz": 1.5}, "Mg1": {"Vzz_1e21_V_per_m2": -1.01, "asymmetry": 0.33, "Vzz_axis": "at 26° to its shortest bond (to S)", "isotope": "25Mg", "quadrupole_coupling_size_MHz": 4.88, "highest_NQR_line_MHz": 1.44}, "Mg2": {"Vzz_1e21_V_per_m2": -0.71, "asymmetry": 0.77, "Vzz_axis": "at 20° to its shortest bond (to S)", "isotope": "25Mg", "quadrupole_coupling_size_MHz": 3.41, "highest_NQR_line_MHz": 0.939}, "S1": {"Vzz_1e21_V_per_m2": 2.05, "asymmetry": 0.91, "isotope": "33S", "quadrupole_coupling_size_MHz": 3.43, "highest_NQR_line_MHz": 1.94}, "S2": {"Vzz_1e21_V_per_m2": -2.71, "asymmetry": 0.51, "isotope": "33S", "quadrupole_coupling_size_MHz": 4.55, "highest_NQR_line_MHz": 2.38}, "S3": {"Vzz_1e21_V_per_m2": 2.0, "asymmetry": 0.57, "isotope": "33S", "quadrupole_coupling_size_MHz": 3.35, "highest_NQR_line_MHz": 1.77}}}, "structure": {"cell": {"a": 15.899, "b": 14.213, "c": 6.869, "beta": 114.43}, "sites": [["K", "4e", 0, 0.0671, 0.25], ["K", "4e", 0, 0.7842, 0.25], ["K", "8f", 0.0953, 0.4096, 0.5672], ["Mg", "8f", 0.1909, 0.2317, 0.2582], ["Mg", "8f", 0.2206, 0.0745, 0.798], ["S", "8f", 0.1184, 0.3755, 0.0713], ["S", "8f", 0.1488, 0.2069, 0.5608], ["S", "8f", 0.1642, 0.0742, 0.0842]], "relaxed_in": "r²SCAN+rVV10", "starting_structure": "a calculated one from the Alexandria database"}, "ground_state": {"method": "r²SCAN+rVV10", "program": "dft", "energy_above_hull_meV_per_atom": 5, "magnetic_order": "none"}, "notes_on_the_results": {"notes": ["Where the asymmetry is near 1, Vzz's sign and axis say little."]}, "run_times": {"this_property": ["r²SCAN+rVV10 single point with electric field gradients (28 atoms, 75 k-points): 28 s on 16 vCPUs (Intel Xeon)."]}}